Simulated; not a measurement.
{"formula": "Pd4Au4Zn", "space_group": "I4/mmm", "property": "plasma frequency and Fermi velocity", "method": {"name": "r²SCAN", "program": "The DFT code and BoltzTraP2 26.3.1", "known_error": "In our tests on 28 metals, its plasma frequencies missed the measured ones by 13% in the median and were mostly too high, most of all in the magnets Fe and FeSn, at 1.7 and 2.6 times the measured."}, "notes": ["BoltzTraP2 interpolated the bands from 150 irreducible k-points. The sums over the Fermi surface are at 300 K, without spin–orbit coupling. The plasma frequency is Drude's, unscreened. All electrons are taken to have one mean free path λ, which isn't calculated. Correlations that make electrons heavier are left out."], "structure": {"cell": {"a": 8.358, "c": 4.092}, "sites": [["Pd", "8i", 0.331, 0, 0], ["Au", "8h", 0.3341, 0.3341, 0], ["Zn", "2a", 0, 0, 0]], "relaxed_in": "r²SCAN", "starting_structure": "a calculated one from the Alexandria database"}, "values": {"plasma_frequency_eV": 6.22, "rms_fermi_velocity_1e5_m_per_s": 8.2, "resistivity_times_mean_free_path_1e-16_ohm_m2": 11.0, "lowest_plasma_frequency_eV": 5.84, "highest_plasma_frequency_eV": 6.4, "resistivity_times_mean_free_path_along_best_axis_1e-16_ohm_m2": 10.6, "resistivity_times_mean_free_path_along_worst_axis_1e-16_ohm_m2": 11.7}, "ground_state": {"method": "r²SCAN", "program": "dft", "energy_above_hull_meV_per_atom": 48, "magnetic_order": "none"}, "notes_on_the_results": {"notes": ["The plasma frequency is 6.40 eV in the ab plane and 5.84 along c, with a root mean square of 6.22. On their own k-mesh, these sums have 0.35 states per eV and atom at the Fermi level.", "The resistivity times λ is 10.6 × 10⁻¹⁶ Ω m² in the ab plane and 11.7 along c, with a harmonic mean of 11.0."]}, "run_times": {"this_property": ["r²SCAN single point with band energies (9 atoms, 320 k-points, bands at 78 k-points): 19 s on 4 vCPUs (AMD EPYC).", "r²SCAN single point with band energies, 2 runs (9 atoms, 320 k-points): 13 s (bands at 150 k-points) and 20 s (bands at 320 k-points) on 16 vCPUs (AMD EPYC).", "BoltzTraP2, band interpolation and Boltzmann transport, 2 runs (9 atoms): 16 s (5 bands, 78 irreducible k-points) and 21 s (6 bands, 150 irreducible k-points) on 4 vCPUs (Intel Xeon).", "Together these used 13 vCPU-minutes."]}}